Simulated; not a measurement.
{"formula": "AgBiS2", "space_group": "R-3m", "property": "infrared spectrum", "method": {"name": "r²SCAN, from the harmonic vibrations at Γ and the Born charges", "program": "dft", "known_error": "In our tests of r²SCAN on 200 measured infrared and Raman lines of 41 crystals, half of the frequencies were within 1.6% and nine in ten within 7%, soft ones worst, but no intensity was compared with a measurement."}, "notes": ["By symmetry, the optical modes are A1g + Eg, seen in Raman spectra alone; and 2A2u + 2Eu, seen in infrared spectra alone.", "The lines are at their harmonic, transverse frequencies. Stability away from Γ wasn't calculated. Intensities are areas, averaged over directions and for a mole of the formula as it's written. A relative one has the largest as 100, and is null where symmetry forbids the line. Brackets give the direction of the field that is absorbed. Only the main shares of the kinetic energy are given. A line with no motion named may still stretch bonds.", "The remaining notes are on the crystal's structure and ground state.", "A measured crystal that otherwise matches it is reported with a distortion to a lower symmetry, which the calculated one lacks.", "r²SCAN puts Cu's and Ag's filled d levels too high, so such a compound's gap is typically 0.6 to 1.1 eV too narrow, and can close.", "With spin–orbit coupling a gap in r²SCAN is usually too narrow, so it needn't be nearer the real one than the gap without."], "caution": "Some of these results are doubtful; see the notes after them.", "structure": {"cell": {"a": 4.027, "c": 19.01}, "sites": [["Ag", "3a", 0, 0, 0], ["Bi", "3b", 0, 0, 0.5], ["S", "6c", 0, 0, 0.2525]], "relaxed_in": "r²SCAN", "starting_structure": "a calculated one from the Materials Project"}, "values": {"infrared_active_lines": 4, "strongest_line_cm-1": 85, "its_intensity_km_per_mol": 2380, "total_intensity_km_per_mol": 2989, "highest_polar_longitudinal_frequency_cm-1": 235, "lines": [{"frequency_cm-1": 61, "symmetry": "Eu (⊥ c)", "relative_intensity": 4, "raman_active": false, "kinetic_energy": "Ag 63%, Bi 37%"}, {"frequency_cm-1": 70, "symmetry": "A2u (∥ c)", "relative_intensity": 5, "raman_active": false, "kinetic_energy": "Ag 70%, S 16%"}, {"frequency_cm-1": 85, "symmetry": "Eu (⊥ c)", "relative_intensity": 100, "raman_active": false, "kinetic_energy": "S 83%", "motion": "stretches Ag–S and Bi–S"}, {"frequency_cm-1": 186, "symmetry": "A2u (∥ c)", "relative_intensity": 16, "raman_active": false, "kinetic_energy": "S 67%, Bi 31%", "motion": "stretches Bi–S"}, {"frequency_cm-1": 197, "symmetry": "Eg", "relative_intensity": null, "raman_active": true, "kinetic_energy": "S 100%", "motion": "stretches Bi–S and Ag–S"}, {"frequency_cm-1": 253, "symmetry": "A1g", "relative_intensity": null, "raman_active": true, "kinetic_energy": "S 100%", "motion": "stretches Bi–S and Ag–S"}]}, "ground_state": {"method": "r²SCAN", "program": "dft", "energy_above_hull_meV_per_atom": 10, "magnetic_order": "none"}, "notes_on_the_results": {"notes": ["The Born charges, as means over directions and each element's atoms, are 1.86 for Ag, 5.35 for Bi and −3.61 for S.", "Spin–orbit coupling more than halves the gap in r²SCAN, so these values, which leave it out, may be far off.", "The remaining notes are on the crystal's structure and ground state.", "The crystal lies 10 meV per atom above another structure of this formula, one from our own calculations in space group P3_121."]}, "run_times": {"this_property": ["r²SCAN DFPT Γ-point phonons, permittivity and Born charges with their ground state (4 atoms, 196 k-points, 12×12×12 k-mesh for the density and further k-points of its own for the field's response): 50 s on 4 vCPUs (AMD EPYC).", "r²SCAN DFPT Γ-point phonons with their ground state (4 atoms, 864 k-points): 15 s on 16 vCPUs (AMD EPYC).", "Together these used 7.3 vCPU-minutes."]}}